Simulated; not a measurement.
{"formula": "Eu3SbN", "space_group": "Pm-3m", "property": "magnetic ground state among collinear orders", "method": {"name": "r²SCAN+rVV10", "program": "dft", "known_error": "On compounds whose moments are Eu's in our tests, it told rightly whether a magnet has a net moment or is an antiferromagnet in 40 of 65, gave a net moment to 25 of the 51 antiferromagnets, and gave moments to all 6 that have no magnetic order. Its competing phases and elements may have used any of our builds. Put on one zero, their energies agreed within 0.13 meV per atom in nine of ten, but about one magnetic run in fifty ended in another state."}, "notes": ["The moments are spins alone, and a site's is that within a sphere whose radius is about 0.4 of its atom's shortest bond.", "The values with spin–orbit coupling rest on a further run, with no atom moved and the spins started along c. All the others leave it out.", "The polarisation is averaged over about 0.1 eV.", "r²SCAN can make the volume of a compound of divalent Eu 5% too small."], "caution": "Some of these results are doubtful; see the notes after them.", "values": {"magnetic_order": "ferromagnetic", "kind_of_order_is_decided_in_this_method": true, "net_moment_μB_per_formula_unit": 20.99, "magnetisation_T": 1.98, "site_moments_μB": {"Eu": 6.64, "Sb": -0.14, "N": -0.3}, "spin_polarisation_at_fermi_level_percent": 95, "with_spin_orbit": {"sizes_of_spin_moments_μB": {"Eu": 6.6, "N": 0.29}, "net_spin_moment_μB_per_formula_unit": 20.9}, "without_it_on_the_same_k_points": {"sizes_of_spin_moments_μB": {"Eu": 6.64, "N": 0.3}, "net_spin_moment_μB_per_formula_unit": 20.97}, "list_of_orders": [{"order": "parallel spins", "energy_meV_per_magnetic_atom": 0}, {"order": "spins opposed in 1/4 of the Eu–Eu pairs at 3.52 Å and half at 4.98 Å", "energy_meV_per_magnetic_atom": 44}, {"order": "spins opposed in 1/3 of the Eu–Eu pairs at 3.52 Å and 1/3 at 4.98 Å", "energy_meV_per_magnetic_atom": 51}, {"order": "spins opposed in half of the Eu–Eu pairs at 3.52 Å and all at 4.98 Å", "energy_meV_per_magnetic_atom": 76}]}, "structure": {"cell": {"a": 4.983}, "sites": [["Eu", "3c", 0, 0.5, 0.5], ["Sb", "1a", 0, 0, 0], ["N", "1b", 0.5, 0.5, 0.5]], "relaxed_in": "r²SCAN+rVV10", "starting_structure": "a calculated one, made by putting other elements into a structure from the Materials Project or the Crystallography Open Database and relaxing it with the learned potential PET-OMat"}, "ground_state": {"method": "r²SCAN+rVV10", "program": "dft", "energy_above_hull_meV_per_atom": 0}, "notes_on_the_results": {"notes": ["By their coarse meshes of k-points, the list's energies can be several meV off.", "Learned potentials relaxed some other structures of this formula and put them higher, and DFT didn't calculate them, so one may still be lower.", "The pairs that N bridges at over 140° are Eu–N–Eu at 4.98 Å (180°).", "This is the lowest state found from six collinear starts. The list's distances and energies, per Eu, are from rougher runs with fewer k-points, on the structure relaxed from parallel spins. With the two compared states relaxed and with the full k-points, the best other state of short period (spins opposed in 1/3 of the pairs at 3.52 Å and 1/3 at 4.98 Å) lies 50 meV per Eu higher. An order that turns over less often, as with two layers up and two down, or unevenly, as with one spin in four, lies closer to parallel spins, at +44 meV per Eu in the rougher runs, but isn't counted as the best other state. The list leaves out further states, from +82 up.", "It isn't a half-metal: the minority spin has a gap of 1.02 eV, but the Fermi level lies 0.21 eV above it. r²SCAN puts europium's filled 4f states too high, which often closes a gap, and then makes its magnetic order and spin polarisation unreliable. In that functional the crystal's electrons nearly fill whole bands, so the real one may well be a semiconductor.", "Spin–orbit coupling takes the ground state's density of states at the Fermi level from 0.63 to 1.04 per eV per atom. So large a change may come from a sharp peak, and is then unreliable.", "r²SCAN+rVV10 can choose the wrong magnetic order in a metal."]}}